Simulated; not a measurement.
{"formula": "BaPd(IO3)4", "space_group": "P1", "property": "relaxed structure and ground state", "method": {"name": "B3LYP", "program": "dft", "in_general": "The crystal is relaxed with density functional theory in a plane-wave PAW code, using B3LYP, a hybrid functional that was fitted to molecules, with a fifth of exact exchange, with spin. DFT starts from a learned potential's guess (PET-MAD or PET-OMat) where that lies near the starting structure, and from the starting structure too where the guess goes far. A few collinear magnetic orders are tried wherever a moment survives, and the relaxation keeps the starting symmetry unless such an order lowers it. All this is at 0 K, for perfectly ordered crystals, without zero-point energy, spin–orbit coupling, a Hubbard U or long-range dispersion forces. Here r²SCAN relaxes each crystal first and searches its magnetic orders. B3LYP then relaxes it again on a coarser k-mesh, and its energy is corrected to the usual mesh by the change that r²SCAN shows between the two. In HSE06, where we tested it, that leaves an error of about 2 meV per atom in an insulator, and up to 20 in a metal. Where both functionals give a crystal no moments and a gap of over 0.15 eV, and r²SCAN shows that the coarser mesh displaces its structure, that is corrected in the same way."}, "values": {"volume_Å3_per_atom": 18.69, "density_g_per_cm3": 4.66, "formation_energy_eV_per_atom": -0.624, "band_gap_eV": 4.08, "least_direct_gap_eV": 4.12, "magnetic_order": "none"}, "structure": {"cell": {"a": 6.108, "b": 7.584, "c": 8.348, "alpha": 105.39, "beta": 95.97, "gamma": 112.06}, "sites": [["Ba", "1a", -0.0143, -0.0034, 0.0106], ["Pd", "1a", 0.2294, 1.0004, 0.4702], ["I", "1a", 0.2998, 0.7109, 0.6998], ["I", "1a", 0.286, 0.6294, 0.1766], ["I", "1a", 0.5942, 0.3452, 0.8479], ["I", "1a", 0.6752, 0.2992, 0.3389], ["O", "1a", 0.02, 0.3916, 0.087], ["O", "1a", 0.1019, 0.8051, 0.5994], ["O", "1a", 0.111, 0.7806, 0.2407], ["O", "1a", 0.1803, 0.7241, 0.8901], ["O", "1a", 0.307, 0.2292, 0.6864], ["O", "1a", 0.3463, 0.1918, 0.3363], ["O", "1a", 0.3978, 0.6195, 0.3801], ["O", "1a", 0.4568, 0.2926, 0.0225], ["O", "1a", 0.5781, 0.9394, 0.779], ["O", "1a", 0.6266, 0.6015, 0.8927], ["O", "1a", 0.7056, 0.0699, 0.2392], ["O", "1a", 0.8066, 0.3562, 0.5599]], "relaxed_in": "B3LYP", "starting_structure": "a measured one from the Crystallography Open Database", "before_relaxation": {"space_group": "P1", "cell": {"a": 5.753, "b": 7.33, "c": 8.119, "alpha": 105.49, "beta": 94.39, "gamma": 112.42}, "sites": [["Ba", "1a", 0, 0, 0], ["Pd", "1a", 0.2128, 0.9973, 0.4757], ["I", "1a", 0.2985, 0.6913, 0.6889], ["I", "1a", 0.3077, 0.6441, 0.1756], ["I", "1a", 0.6072, 0.3428, 0.8489], ["I", "1a", 0.6821, 0.307, 0.3455], ["O", "1a", 0.0314, 0.3975, 0.0949], ["O", "1a", 0.0744, 0.7745, 0.5884], ["O", "1a", 0.1074, 0.7906, 0.2329], ["O", "1a", 0.1694, 0.6942, 0.8845], ["O", "1a", 0.2884, 0.212, 0.7066], ["O", "1a", 0.3424, 0.2166, 0.3568], ["O", "1a", 0.4244, 0.6466, 0.3865], ["O", "1a", 0.4844, 0.3097, 0.0453], ["O", "1a", 0.5784, 0.938, 0.7711], ["O", "1a", 0.6264, 0.6029, 0.8772], ["O", "1a", 0.6944, 0.0628, 0.227], ["O", "1a", 0.8134, 0.3406, 0.5641]]}}, "measured": ["Measured at an unlisted temperature: a = 5.753 Å, b = 7.330 Å, c = 8.119 Å, α = 105.49°, β = 94.39° and γ = 112.42° (Sun et al., Inorganic Chemistry, 2010; COD 4316840). The relaxed volume is 12.6% larger. In the measured cell, the relaxed fractional coordinates put every atom within 0.24 Å of its measured place."], "notes_on_the_results": {"notes": ["Relaxed BaPd(IO₃)₄: space group P1, 18 atoms in the primitive cell, 18.69 Å³ per atom, 4.66 g/cm³", "Neighbours: Ba has 9 O (8 at 2.77 to 3.04 and 1 at 3.61 Å) [1 more O at 3.92 Å]. Pd has 4 O (1 at 2.01, 1 at 2.02 and 2 at 2.03 Å) [PdO₄ square, angles 85 to 94°]. I1, I2, I3 and I4 have 3 O at 1.80 to 1.86 Å [IO₃ trigonal pyramid]. O1, O4, O8, O9, O10 and O11 have 1 I at 1.80 to 1.82 Å and 1 Ba at 2.77 to 2.88 Å. O2 has 1 I at 1.85 Å, 1 Pd at 2.03 Å (I–O–Pd 121°) and 1 Ba at 3.61 Å. O3 and O6 have 1 I at 1.86 Å, 1 Pd at 2.02 to 2.03 Å (I–O–Pd 118 to 120°) and 1 Ba at 2.93 to 3.04 Å. O5 has 1 I at 1.84 Å and 1 Pd at 2.01 Å (I–O–Pd 124°). O7 and O12 have 1 I at 1.80 Å. The shortest Ba–Pd distance is 3.96 Å and Ba–I 4.03 Å.", "Formation energy: −0.624 eV per atom, from bcc Ba (space group Im-3m), fcc Pd (space group Fm-3m, ferromagnetic in the lowest state that our search found in B3LYP, unlike the real metal), solid I₂ (space group Cmce) and O₂ molecules.", "Magnetism: no moments.", "r²SCAN had relaxed the crystal to 16.90 Å³ per atom.", "Band gap (B3LYP): 4.08 eV, indirect, from a point near k = (−0.18, 0.09, 0.48) to the zone-boundary point k = (0.5, 0, −0.5). The least direct gap is 4.12 eV, at the zone-boundary point k = (0.5, 0, −0.5). On this structure r²SCAN's gap is 2.26 eV, and its least direct gap is 2.29 eV. Here k is in the reciprocal axes of the conventional cell."]}, "run_times": {"this_calculation": ["r²SCAN single point, 3 runs (18 atoms): from 10 s (36 k-points, spin-polarised) to 17 s (120 k-points) on 16 vCPUs (AMD EPYC), summing to 44 s.", "r²SCAN single point (18 atoms, 24 k-points): 18 s on 4 vCPUs (Intel Xeon).", "r²SCAN relaxation (18 atoms, 36 k-points, 8 steps): 14 s on 16 vCPUs (AMD EPYC).", "B3LYP relaxation (18 atoms, 24 k-points, 7 steps): 2.4 min on 16 vCPUs (Intel Xeon).", "r²SCAN single point with band energies, 3 runs (18 atoms, 36 k-points): from 9 s (bands at 30 k-points) to 17 s (bands at 155 k-points) on 16 vCPUs (AMD EPYC), summing to 36 s.", "B3LYP single point with band energies (18 atoms, 36 k-points, bands at 2 k-points): 89 s on 16 vCPUs (Intel Xeon).", "Together these used 88 vCPU-minutes."]}}